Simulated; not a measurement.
{"formula": "Ba2V2O7", "space_group": "P-1", "property": "band gap", "method": {"name": "HSE06, without phonons or spin–orbit coupling, but for the values that name the coupling", "program": "dft", "known_error": "In our tests on 35 oxides of early transition metals to which it gave over 4 eV, HSE06's gap was always wider than the measured one, mostly an edge of absorption, by 1.0 eV on average."}, "notes": ["Coordinates of k are in the reciprocal axes of the conventional cell."], "caution": "The crystal's structure or ground state is in some doubt; see the notes after the results.", "structure": {"cell": {"a": 7.337, "b": 7.343, "c": 13.572, "alpha": 80.78, "beta": 87.63, "gamma": 89.58}, "sites": [["Ba", "2i", 0.0863, 0.3308, 0.1576], ["Ba", "2i", 0.229, 0.741, 0.345], ["Ba", "2i", 0.3303, 0.2845, 0.8582], ["Ba", "2i", 0.3604, 0.8704, 0.6416], ["V", "2i", 0.1575, 0.8092, 0.0842], ["V", "2i", 0.172, 0.1962, 0.4134], ["V", "2i", 0.23, 0.4011, 0.6036], ["V", "2i", 0.433, 0.8026, 0.8942], ["O", "2i", 0.0049, 0.3233, 0.9541], ["O", "2i", 0.0078, 0.1196, 0.3478], ["O", "2i", 0.0563, 0.9517, 0.1535], ["O", "2i", 0.0911, 0.2853, 0.5249], ["O", "2i", 0.0935, 0.4419, 0.701], ["O", "2i", 0.2912, 0.6626, 0.1586], ["O", "2i", 0.2951, 0.3526, 0.3358], ["O", "2i", 0.2977, 0.9228, 0.9782], ["O", "2i", 0.2992, 0.6676, 0.8361], ["O", "2i", 0.3147, 0.0165, 0.4473], ["O", "2i", 0.3127, 0.598, 0.5393], ["O", "2i", 0.3975, 0.2603, 0.6536], ["O", "2i", 0.3973, 0.3173, 0.0477], ["O", "2i", 0.4803, 0.0331, 0.1957]], "relaxed_in": "r²SCAN", "starting_structure": "a calculated one from the Materials Project"}, "values": {"band_gap_eV": 5.15, "gap_type": "indirect", "valence_top_at": "zone-boundary point k = (0.5, 0.5, 0.5)", "conduction_bottom_at": "zone-boundary point k = (0.5, 0, 0.5)", "least_direct_gap_eV": 5.18, "least_direct_gap_at": "zone-boundary point k = (0.5, 0, 0.5)", "band_gap_with_spin_orbit_eV": 5.15}, "measured": ["Measured: band gap 3.09 eV (powder, UV-visible absorption edge)."], "ground_state": {"method": "r²SCAN", "program": "dft", "energy_above_hull_meV_per_atom": 0, "band_gap_eV": 3.92, "magnetic_order": "none"}, "notes_on_the_results": {"notes": ["Spin–orbit coupling doesn't change the gap in r²SCAN on this structure, and so is taken not to change HSE06's.", "The remaining notes are on the crystal's structure and ground state.", "Learned potentials relaxed some other structures of this formula and put them higher, and DFT didn't calculate them, so one may still be lower."]}, "run_times": {"this_property": ["HSE06 single point with band energies (44 atoms, 8 k-points, bands at 4 k-points): 3.1 min on 32 vCPUs (AMD EPYC).", "r²SCAN+SOC single point with band energies (44 atoms, 18 k-points, with a search for the band edges): 1.7 h on 16 vCPUs (AMD EPYC).", "Together these used 29 vCPU-hours.", "Of these, the runs added for a study of the band edges with spin–orbit coupling used 28 vCPU-hours."]}}